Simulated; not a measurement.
{"formula": "K2C3O5N4", "space_group": "P2_1/c", "property": "electric field gradients and quadrupole couplings", "method": {"name": "r²SCAN", "program": "dft", "known_error": "In our tests on 74 crystals, 83 quadrupole couplings of various elements lay typically 10% from the measured ones, and within 25% four times in five, though small ones can be far off."}, "notes": ["The gradients are for atoms at rest. Vzz is the tensor's principal value of largest size. A coupling is the size of eQVzz/h, for the isotope's tabulated quadrupole moment Q (Stone, IAEA, INDC(NDS)-0833, 2021). A site's number counts its element's sites in the structure's order.", "The remaining notes are on the crystal's structure and ground state.", "The gap in r²SCAN is typically 20 to 30% too narrow, by our tests."], "caution": "Some of these results are doubtful; see the notes after them.", "structure": {"cell": {"a": 4.278, "b": 26.117, "c": 6.99, "beta": 107.77}, "sites": [["K", "4e", 0.1266, 0.2058, 0.0202], ["K", "4e", 0.1641, 0.5312, 0.7622], ["C", "4e", 0.0969, 0.1011, 0.4367], ["C", "4e", 0.1955, 0.1519, 0.5133], ["C", "4e", 0.2085, 0.6144, 0.2134], ["O", "4e", 0.2304, 0.0586, 0.489], ["O", "4e", 0.3053, 0.0987, 0.0456], ["O", "4e", 0.3169, 0.6334, 0.7544], ["O", "4e", 0.364, 0.535, 0.3339], ["O", "4e", 0.4891, 0.2108, 0.7363], ["N", "4e", 0.0244, 0.6884, 0.0836], ["N", "4e", 0.2657, 0.6659, 0.2206], ["N", "4e", 0.4307, 0.5819, 0.3392], ["N", "4e", 0.4651, 0.1656, 0.6695]], "relaxed_in": "r²SCAN", "starting_structure": "a measured one from the Crystallography Open Database"}, "values": {"sites": {"K1": {"Vzz_1e21_V_per_m2": 2.52, "asymmetry": 0.44, "isotope": "39K", "quadrupole_coupling_size_MHz": 3.67, "highest_NQR_line_MHz": 1.89}, "K2": {"Vzz_1e21_V_per_m2": 2.04, "asymmetry": 0.94, "isotope": "39K", "quadrupole_coupling_size_MHz": 2.98, "highest_NQR_line_MHz": 1.7}, "C1": {"Vzz_1e21_V_per_m2": 2.68, "asymmetry": 0.3}, "C2": {"Vzz_1e21_V_per_m2": 2.27, "asymmetry": 0.29}, "C3": {"Vzz_1e21_V_per_m2": 2.29, "asymmetry": 0.34}, "O1": {"Vzz_1e21_V_per_m2": -15.4, "asymmetry": 0.46, "isotope": "17O", "quadrupole_coupling_size_MHz": 9.51, "highest_NQR_line_MHz": 2.75}, "O2": {"Vzz_1e21_V_per_m2": 20.5, "asymmetry": 0.95, "isotope": "17O", "quadrupole_coupling_size_MHz": 12.7, "highest_NQR_line_MHz": 3.38}, "O3": {"Vzz_1e21_V_per_m2": 20.5, "asymmetry": 0.98, "isotope": "17O", "quadrupole_coupling_size_MHz": 12.7, "highest_NQR_line_MHz": 3.37}, "O4": {"Vzz_1e21_V_per_m2": 20.9, "asymmetry": 0.96, "isotope": "17O", "quadrupole_coupling_size_MHz": 13.0, "highest_NQR_line_MHz": 3.45}, "O5": {"Vzz_1e21_V_per_m2": 21.2, "asymmetry": 0.86, "isotope": "17O", "quadrupole_coupling_size_MHz": 13.1, "highest_NQR_line_MHz": 3.55}, "N1": {"Vzz_1e21_V_per_m2": -8.74, "asymmetry": 0.3, "Vzz_axis": "at 64° to its shortest bond (to N)", "isotope": "14N", "quadrupole_coupling_size_MHz": 4.32, "highest_NQR_line_MHz": 3.57}, "N2": {"Vzz_1e21_V_per_m2": -8.84, "asymmetry": 0.26, "Vzz_axis": "at 64° to its shortest bond (to N)", "isotope": "14N", "quadrupole_coupling_size_MHz": 4.37, "highest_NQR_line_MHz": 3.57}, "N3": {"Vzz_1e21_V_per_m2": 2.15, "asymmetry": 0.78, "Vzz_axis": "at 29° to its shortest bond (to O)", "isotope": "14N", "quadrupole_coupling_size_MHz": 1.06, "highest_NQR_line_MHz": 1.0}, "N4": {"Vzz_1e21_V_per_m2": 2.26, "asymmetry": 0.65, "Vzz_axis": "at 32° to its shortest bond (to O)", "isotope": "14N", "quadrupole_coupling_size_MHz": 1.12, "highest_NQR_line_MHz": 1.02}}}, "ground_state": {"method": "r²SCAN", "program": "dft", "energy_above_hull_meV_per_atom": 609, "magnetic_order": "none"}, "notes_on_the_results": {"notes": ["By Löwdin's projections, N1's p orbital along the axis of Vzz holds 1.54 electrons, and the two across it 1.12 each on average; N2's p orbital along the axis of Vzz holds 1.54 electrons, and the two across it 1.11 each on average; N4's p orbital along the axis of Vzz holds 0.97 electrons, and the two across it 1.16 each on average. These counts move charge from anions to cations, so they compare only between sites with like neighbours, and to about 0.03 electron. In our tests such counts followed large changes of a gradient, but not always those of about 10%.", "Where the asymmetry is near 1, Vzz's sign and axis say little."]}, "run_times": {"this_property": ["r²SCAN single point with electric field gradients (56 atoms, 48 k-points): 30 s on 16 vCPUs (AMD EPYC).", "r²SCAN single point (56 atoms, 48 k-points): 47 s on 16 vCPUs (AMD EPYC).", "Together these used 21 vCPU-minutes."]}}